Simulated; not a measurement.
{"formula": "CaHf2TeO8", "space_group": "Cmmm", "property": "large polarons", "method": {"name": "r²SCAN, by Fröhlich's model and Feynman's solution of it, from the band masses, the Born charges and the vibrations at Γ", "program": "dft", "known_error": "In our tests on six simple semiconductors and halides, the electrons' coupling lay within 20% of the value that follows from measurements in five (listed by Devreese, arXiv:cond-mat/0004497) and was half of it in CuCl (whose measured phonon we took from memory), and holes, edges of d or f bands and compounds of Pb, Bi or Po weren't tested."}, "notes": ["Spin–orbit coupling is left out. Where an edge is made of the levels of Hf or Te, other than s levels, it can change that carrier's mass severalfold, and the other values change with the mass.", "Masses are in electron masses, at the polar phonons' energy from each band edge, and α is the Fröhlich coupling. The model leaves out short-range forces, which can trap a carrier whatever its α.", "Here k is in the reciprocal vectors of the cell that is given.", "The remaining notes are on the crystal's structure and ground state.", "The gap in r²SCAN is typically 20 to 30% too narrow, by our tests."], "caution": "Some of these results are doubtful; see the notes after them.", "values": {"electron_frohlich_coupling": 2.49, "electron_polaron_binding_meV": 185, "electron_polaron_mass_m_e": 1.4, "hole_frohlich_coupling": 4.06, "hole_polaron_binding_meV": 308, "hole_polaron_mass_m_e": 6.0, "mean_longitudinal_polar_phonon_meV": 72}, "structure": {"cell": {"a": 6.727, "b": 6.869, "c": 6.562}, "sites": [["Ca", "2a", 0, 0, 0], ["Hf", "4l", 0, 0.5, 0.2445], ["Te", "2d", 0, 0, 0.5], ["O", "4i", 0, 0.3207, 0], ["O", "4j", 0, 0.2867, 0.5], ["O", "8o", 0.196, 0, 0.289]], "relaxed_in": "r²SCAN", "starting_structure": "a calculated one from the Alexandria database"}, "ground_state": {"method": "r²SCAN", "program": "dft", "energy_above_hull_meV_per_atom": 59, "magnetic_order": "none"}, "notes_on_the_results": {"notes": ["ε∞ is 3.96 and ε₀ is 15.6, and 1/ε∞ − 1/ε₀, as a mean over directions, is 0.188. The longitudinal polar modes that screen most lie between 41 and 99 meV.", "Electrons, at the zone-boundary point k = (0, 1, 0): the conductivity mass is 0.69, and α uses ⟨√m⟩² = 0.89. Summed over the polar modes, α is 2.49, and with a mean phonon of 72 meV the length √(ħ/2mω) is 7.7 Å. The polaron is bound by 185 meV, and its mass is 1.4. With the band's anisotropy, the coupling is taken to add to the polaron's mass as α = 3.17 would in a round band. By direction and band, the masses run from about 0.39 to 6.5 or more, so one mass stands for them only roughly.", "Holes, at Γ: the conductivity mass is 2.3, and α uses ⟨√m⟩² = 2.3. Summed over the polar modes, α is 4.06, and with a mean phonon of 71 meV the length √(ħ/2mω) is 4.8 Å. The polaron is bound by 308 meV, and its mass is 6.0. So heavy a carrier, with so short a length, may really be a small polaron, which this model doesn't describe."]}, "run_times": {"this_property": ["r²SCAN DFPT Γ-point phonons, permittivity and Born charges with their ground state (12 atoms, 72 k-points, further k-points of its own for the field's response): 30 s on 16 vCPUs (Intel Xeon).", "r²SCAN single point with band energies, 2 runs (12 atoms, 72 k-points, bands at 56 k-points): 31 to 32 s each on 4 vCPUs (Intel Xeon).", "Together these used 12 vCPU-minutes."]}}